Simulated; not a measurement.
{"series": "P in place of the Si on the dangling bonds in a stack of Si₄O₅N₂ on Si(001)", "what_changes": "the site", "about": "These values are gathered from the members' own records, and the series may have further members that aren't given here. A pair of members is compared in the methods that have both. The methods disagree on it if two put it in opposite orders, each by more than any stated margin, and it's otherwise too close to tell if one is within that margin. Signs are counted likewise. A percentage is null where the mean size is within the margin. Agreement between methods doesn't show that they're right.", "quantities": [{"quantity": "the energy that passivation takes up, in eV, with atoms exchanged with their elements and the Fermi level at mid-gap in Si", "methods_and_checks": ["Plane-wave PAW DFT, with waves that fade out about a cutoff of 510 eV and end at 561, the one k-point (¼, ¼, ¼) and 0.01 eV of Gaussian smearing. The meta-GGA r²SCAN and the screened hybrid HSE06 each relaxed all the atoms, at a fixed lattice. The learned potential PET-MAD proposed the forms. Each defect is in its lowest held charge, and a group such as OH is whole unless a note says otherwise. A layer's band edges are calculated apart, in the same functional on a k-mesh, and lined up by the potential at its inner atoms. They are the bulk material's, and lack a thin layer's confinement, though a monolayer's are those of the lone sheet. A crystal's have r²SCAN's shift from spin–orbit coupling, which nothing else has, and a glass's lie in the tails of its bands. Against 10 measured activation energies of H₂'s reaction with dangling bonds and of the H's loss, with zero-point terms, HSE06 was 0.35 eV off on average (16% of their size). That missed our marks, but beat predicting no change between like cases. The others' mean misses were: HISS 0.36 eV (17%), r²SCAN 0.39 eV (18%). At the Si and Ge of a channel, its barriers counted from H₂ in the gas were on average 0.33 eV too low (21%), and its energies to free an H atom 0.48 eV too high (18%). Some of the measured barriers count from H₂ dissolved in the oxide, which could move that first error by 0.1 eV (6%) either way. Those are all in Si, SiGe, SiC or SiO₂, and no other material's, passivant's or step's energy was checked. r²SCAN's anharmonic X–H stretches were on average 2.6% from 12 measured ones, some of them on free surfaces. That failed our check, as it did no better between like cases than predicting no change. Against 10 measured levels of dangling bonds at Si and SiC under SiO₂, HSE06 was 0.58 eV off on average (28% of the gap). That failed our check, as it did no better between like cases than predicting no change. On Si its +1/0 levels were on average 0.31 eV too low (28%), and its 0/−1 levels 0.13 eV too high (12%). On SiC those of a C adatom over a second-layer C, which may not be the measured centre, were 2.01 eV too high (62%). Against 46 measured levels of main-group defects in bulk crystals, placed in the middle of such stacks' channels, HSE06 gave a value for 43, and was 0.13 eV off on average (7% of the gap). That missed our marks, but beat predicting no change between like cases. Against 24 measured levels of transition metals placed likewise, HSE06 was 0.18 eV off on average (13% of the gap). That passed our check. Against 9 measured levels in insulators, which are less surely assigned, HSE06 gave a value for 7, and was 0.54 eV off on average (8% of the insulator's calculated gap), mostly too low. That missed our marks, but beat predicting no change between like cases. Against 36 measured valence offsets at insulators, HSE06 was 0.73 eV off on average (36% of their size), mostly too low. That missed our marks, but beat predicting no change between like cases. HSE06's isotropic hyperfine couplings were a median of 22% from 9 measured ones. That missed our marks, but beat predicting no change between like cases."], "members": [{"member": "a dangling bond on Si, backed by three Si (a centre of the Pb family), at H119, 0.9 Å into the Si from interface 1, Si(001) under Si₄O₅N₂", "HSE06": -1.41, "HISS": -1.45, "r²SCAN": -1.37}, {"member": "a dangling bond on Si, backed by three Si (a model of the Pb1 centre), at H122, 1.1 Å into the Si from interface 2, Si(001) under Si₄O₅N₂", "note": "With the passivant: In HSE06's charge +2 every held start rebonded, so that the defect left the site at which it was made, or spread into the glass. A level to a charge that stayed includes that rearrangement, which needn't be undone when the carrier returns.", "HSE06": -1.53, "HISS": -1.57, "r²SCAN": -1.47}, {"member": "a dangling bond on Si, backed by two N and one O, at H148, 4.1 Å into the amorphous Si₄O₅N₂ from interface 1, Si(001) under Si₄O₅N₂", "note": "With the passivant: In HSE06 these atoms have left their sites in the clean stack, by up to 1.6 Å: in charge 0 and −1, P237. The energies and levels of such a charge include that rearrangement.", "HSE06": 0.45, "HISS": 0.57, "r²SCAN": 0.64}, {"member": "a dangling bond on Si, backed by two N and one O, at H150, 1.9 Å into the amorphous Si₄O₅N₂ from interface 1, Si(001) under Si₄O₅N₂", "note": "At mid-gap HSE06 has the charge +1 when bare, and 0 with the passivant.", "HSE06": 1.15, "HISS": 1.27, "r²SCAN": 1.08}], "agreement": {"margin": 0.05, "all methods": {"on_each_member's_sign": {"agree": 4, "disagree": 0}, "on_each_pair's_order": {"agree": 6, "disagree": 0}}, "HISS against HSE06": {"on_each_member's_sign": {"agree": 4, "disagree": 0}, "on_each_pair's_order": {"agree": 6, "disagree": 0}, "mean_difference": 0.04, "mean_absolute_difference_as_percent_of_the_mean_size": 7.0, "mean_absolute_difference_in_changes_between_members_as_percent_of_their_mean_size": 6.5}, "r²SCAN against HSE06": {"on_each_member's_sign": {"agree": 4, "disagree": 0}, "on_each_pair's_order": {"agree": 6, "disagree": 0}, "mean_difference": 0.055, "mean_absolute_difference_as_percent_of_the_mean_size": 7.9, "mean_absolute_difference_in_changes_between_members_as_percent_of_their_mean_size": 8.1}}}]}